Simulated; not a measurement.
{"fragment": "SiH2CH3", "formula": "SiCH5", "covered_by": "PF3*, 3 in the cell, or 2.9 a nm²", "face": "δ-Ni₂Si(100)", "about": "Part of a network of reactions for the thermal atomic layer deposition of Ni2Si on itself. The slab was cut from the crystal at rev-vdW-DF2's lattice (a = 5.016, b = 3.715, c = 7.040 Å), and is 6.9 Å thick, with its lowest 44% of atoms held and Ni outermost. In rev-vdW-DF2 it had the lowest surface energy, by only 1 to 3%, of 57 endings of 9 low-index faces that aren't polar, each in its smallest cell, at chemical potentials midway between those of the film's equilibria with its two neighbouring solids. In rev-vdW-DF2's tests of this slab with Cl, CO and an adatom, a finer k-mesh than the energies' moved an energy of adsorption by up to 0.007 eV (0.5%), a wider cell (where the site was the same) by 0.009 eV (0.7%), and more held layers by 0.07 eV (5.0%), where the percentages are of those energies' mean size. The film is taken to be this form of the crystal, though it may grow in another, or be amorphous.", "method": "Plane-wave PAW DFT in our DFT code. rev-vdW-DF2 made the structures and vibrations, from starts that learned potentials proposed, and r²SCAN+rVV10, optB88-vdW and RPBE are single points on those structures. optB88-vdW is close kin to rev-vdW-DF2, so their agreement shows little. RPBE has no dispersion, so it binds large fragments too weakly, to the slab and to each other. A star marks what is adsorbed. Energies are electronic, with no zero-point energy unless they say so. PET-MAD ran with D3 dispersion. The slab is Ni48Si24, with its lowest 32 atoms held, in a cell of 1.05 nm² by 22.5 Å, with a dipole correction. Its k-mesh is 2×2 shifted for structures and 3×3 for energies, which are extrapolated from a Gaussian smearing of 0.2 eV. Each energy had a search for lower electronic states. rev-vdW-DF2's also tested for a magnet, and the other methods have spin only where it found one. In a bond or a structure the slab's atoms are marked (s) and the layer's (l), and z is from the slab's highest atom under the layer alone. Atoms count as bonded within 1.22 times the sum of their covalent radii plus 0.1 Å, and hollows of different stacking aren't told apart. Wavenumbers are with the slab held still, so by the reduced mass the stretch of a bond to one of its atoms is too low, by up to about half where that atom is much the lighter. The layer is held still too, so the stretch of a heavy atom's bond to one of its light atoms can be several times too low. The layer's copies are spectators, and whatever the equation names is added to them. Every structure has that same count, which stay whole on the slab but are arranged anew, and its energy is taken against the layer alone, as its own search arranged it, which needn't be the lowest way. What is added can squeeze the spectators into the rest of a small cell, which can cost more than on a wide face at this coverage. Only a metal atom that is added, bare or in a complex, may bond to spectators, and not if one of its ligands is their like. Any other bond to one counts as another species, and so as another step. Whether such a layer would form, or last at a process's temperature, isn't tested here.", "the_layer_alone_in_rev-vdW-DF2": {"copies_by_their_bonds": {"P to 1 Ni": 3}}, "known_errors": ["Against 9 binding energies of H, O and small molecules on Ru, Rh and Ir, derived from measurements, the mean absolute error was 0.33 eV (29% of the mean size) in rev-vdW-DF2, 0.49 (43%) in r²SCAN+rVV10, 0.33 (29%) in optB88-vdW and 0.29 (25%) in RPBE. In rev-vdW-DF2, all of them were too strong. RPBE's error is mostly that of NH₃ and two alkanes, which it binds too weakly or not at all. In rev-vdW-DF2, 7 differences between them of over 0.2 eV (0.61 on average) were 25% off, and 100% had the right sign. So rev-vdW-DF2 missed our pass mark (0.2 eV and 25%, with differences under 50% off and 85% right in sign). Trends between faces are barely tested. No measured case had a halogen, a precursor or a large ligand, or was on Mo or a compound.", "That check is of clean faces. Among spectators only two values were checked, water's binding among O on Ru and CO's barrier to burning among O on Rh (with 0.44 of a layer, against the measured 0.5), and the mean absolute error was 0.18 eV (20% of the mean size) in rev-vdW-DF2, 0.33 (37%) in r²SCAN+rVV10, 0.18 (21%) in optB88-vdW and 0.27 (30%) in RPBE. These are too few for a pass.", "A lower arrangement may exist. A fragment that is no step's reactant has seldom had such a start.", "Of 161 random states and tops on covered faces, a search twice as long from another seed found one lower by over 0.1 eV for 29 (18%), by 1.12 eV at most, and only a higher one for 25. It found one for 1 of the 2 that had none.", "In 14 random cases with no spin in the narrower cells, VASP's r²SCAN+rVV10 gave the saddles' heights over their two ends within 0.008 eV of this program's on average (1.0% of their mean size), and 0.04 eV at worst."], "search": "The learned potential PET-MAD relaxed 64 starts, and then 32 changes to the lowest. Some were set aside, as a spectator broke up (8 starts); it broke up (1 start). Another learned potential relaxed the lowest again. DFT relaxed 5 of the proposed structures.", "reaction": "CH4(g) + SiH4(g) → SiH2CH3* + 1.5 H2(g)", "its_energy_eV": {"covered": {"rev-vdW-DF2": -1.52, "r²SCAN+rVV10": -1.74, "optB88-vdW": -1.39, "RPBE": -0.54, "range": "1.20 eV, 92% of their mean size (0.35 eV without RPBE)", "signs": "agree"}, "clean": {"rev-vdW-DF2": -1.74, "r²SCAN+rVV10": -2.05, "optB88-vdW": -1.53, "RPBE": -0.94}}, "rise_from_the_clean_face_eV": {"rev-vdW-DF2": 0.22, "r²SCAN+rVV10": 0.31, "optB88-vdW": 0.13, "RPBE": 0.4, "range": "0.27 eV, 102% of their mean size (0.18 eV without RPBE)", "signs": "agree"}, "in_rev-vdW-DF2": {"bonded": "Si to 3 Ni and 1 Si; H to 1 Ni (×2)", "bonded_on_the_clean_face": "Si to 3 Ni; H to 1 Ni (×2)", "bonds_to_the_slab_Å": {"Si5–Ni(s)": [2.26, 2.29, 2.45], "Si5–Si(s)": [2.91], "H6–Ni(s)": [1.63], "H7–Ni(s)": [1.63]}, "own_bonds_Å": {"C1–H2": 1.1, "C1–H3": 1.1, "C1–H4": 1.1, "C1–Si5": 1.88, "Si5–H6": 1.67, "Si5–H7": 1.64}, "bader_charge_e": 0.22, "bader_charges_e": {"C1": -0.73, "H2": 0.04, "H3": 0.04, "H4": 0.04, "Si5": 1.85, "H6": -0.5, "H7": -0.51}, "work_function_eV": {"the_layer_alone": 5.45, "with_it": 5.18}, "wavenumbers_cm-1": "72 114 136 201 239 263 516 588 695 748 776 1114 1228 1246 1388 1390 1501 1544 2942 3017 3030", "to_the_nearest_spectators_Å": ["H7–F(l) 2.46", "H3–F(l) 2.80", "H7–F(l) 3.15"], "structure_Å": "C1 0.00 0.00 2.28; H2 -1.08 0.08 2.10; H3 0.28 -1.06 2.24; H4 0.22 0.38 3.28; Si5 0.99 1.00 1.03; H6 0.82 2.59 1.50; H7 2.53 0.76 1.53; Ni(s) 0.94 0.90 -1.42; Si(s) -1.27 1.34 -0.77; Ni(s) 0.36 2.89 -0.03; Ni(s) 2.94 0.38 0.00; F(l) 4.51 1.48 2.81; F(l) -1.55 -3.13 2.72; F(l) 4.03 -1.77 2.64"}, "run_times": ["a search for a fragment's layers with the learned potential PET-MAD (120 atoms): 4,139 s on 16 vCPUs (AMD EPYC).", "anneals by molecular dynamics, and relaxations with a learned potential, and not DFT (84 atoms): 119 s on one shared H100.", "relaxations with a learned potential, and not DFT, 2 runs (84 to 91 atoms): 1 to 2 s each on one shared H100.", "rev-vdW-DF2 relaxation of a slab in our DFT code, 10 runs (84 to 91 atoms): 82 to 325 s each on 16 vCPUs (AMD EPYC, Intel Xeon).", "rev-vdW-DF2 single point on a slab in our DFT code, with a search for lower electronic states, 3 runs (84 to 91 atoms): 38 to 664 s each on 16 vCPUs (AMD EPYC, Intel Xeon).", "a search for a fragment's poses with the learned potential PET-MAD (79 atoms): 317 s on 16 vCPUs (Intel Xeon).", "a search for a fragment's poses among spectators with the learned potential PET-MAD (91 atoms): 506 s on 16 vCPUs (AMD EPYC).", "r²SCAN+rVV10 single point on a slab in our DFT code, with a search for lower electronic states, 2 runs (84 to 91 atoms): 133 to 178 s each on 16 vCPUs (AMD EPYC).", "optB88-vdW single point on a slab in our DFT code, with a search for lower electronic states, 2 runs (84 to 91 atoms): 49 to 66 s each on 16 vCPUs (AMD EPYC).", "RPBE single point on a slab in our DFT code, with a search for lower electronic states, 2 runs (84 to 91 atoms): 46 to 127 s each on 16 vCPUs (AMD EPYC, Intel Xeon).", "rev-vdW-DF2 force constants of an adsorbate by finite differences in our DFT code, 2 runs (91 atoms): 210 to 900 s each on 16 vCPUs (AMD EPYC, Intel Xeon)."]}